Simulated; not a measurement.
{"formula": "Ge2SiS6", "space_group": "Ibam", "property": "relaxed structure and formation energy", "method": {"name": "r²SCAN", "program": "dft", "known_error": "On compounds other than oxides and halides in our tests, it missed measured formation enthalpies by 0.06 eV per atom and volumes by 1.6% on average. Its competing phases and elements may have used any of our builds. Put on one zero, their energies agreed within 0.13 meV per atom in nine of ten, but about one magnetic run in fifty ended in another state."}, "notes": ["The hull is built from a list of measured and predicted phases of these elements, in the same method. Most of those were relaxed by a learned potential and then loosely by DFT, which in a few left the potential's cell as it was.", "A label such as S1 counts that element's sites, in the structure's order.", "Our list of phases has no other structure of this formula, so none was compared.", "The gap in r²SCAN is typically 20 to 30% too narrow, by our tests."], "values": {"formation_energy_eV_per_atom": -0.469, "energy_above_hull_meV_per_atom": 52, "cohesive_energy_eV_per_atom": 3.82, "band_gap_eV": 1.99, "gap_is_direct": false, "least_direct_gap_eV": 2.24, "density_g_per_cm3": 2.8, "volume_Å3_per_atom": 24.08, "magnetic_order": "none", "dimensions_of_bonding": 3, "is_polar": false, "nearest_neighbours_Å": {"Si–S": 2.13, "Ge–S": 2.23}, "neighbours": {"Ge": "4 S (1 at 2.23 and 3 at 2.24 Å) [GeS₄ tetrahedron, angles 106 to 113°]", "Si": "4 S at 2.13 Å [SiS₄ tetrahedron, angles 95 to 120°]", "S1": "2 Ge at 2.23 and 2.24 Å (109° apart)", "S2": "1 Si at 2.13 Å and 1 Ge at 2.24 Å (Si–S–Ge 111°)"}, "shortest_distances_of_other_pairs_Å": {"Ge–Si": 3.61, "Ge–Ge": 3.63}, "lowest_mixture_of_other_formulas": [{"formula": "GeS2", "space_group": "P2_1/c", "share_of_atoms": 0.667, "formation_energy_eV_per_atom": -0.402, "structure_is_from": "the Materials Project"}, {"formula": "SiS2", "space_group": "Ibam", "share_of_atoms": 0.333, "formation_energy_eV_per_atom": -0.759, "structure_is_from": "the Materials Project"}], "energy_above_that_mixture_meV_per_atom": 52}, "structure": {"cell": {"a": 5.983, "b": 12.701, "c": 11.409}, "sites": [["Ge", "8j", 0.0899, 0.1688, 0], ["Si", "4a", 0, 0, 0.25], ["S", "8j", 0.2175, 0.3344, 0], ["S", "16k", 0.2416, 0.0902, 0.1565]], "relaxed_in": "r²SCAN", "before_relaxation": {"source": "a calculated one from the Alexandria database", "space_group": "C2/c", "cell": {"a": 12.71, "b": 12.979, "c": 6.062, "beta": 116.17}, "sites": [["Ge", "8f", 0.2397, 0.0826, 0.4], ["Si", "4e", 0, 0.2711, 0.25], ["S", "8f", 0.0861, 0.3644, 0.574], ["S", "8f", 0.1062, 0.1885, 0.1178], ["S", "8f", 0.2106, 0.078, 0.7396]]}}, "notes_on_the_results": {"notes": ["DFT reaches this structure both by itself and after a learned potential has taken the relaxation's first steps. No distortion of lower symmetry was looked for, except any that an order of spins or orbitals brings, so the crystal may be unstable against one.", "The crystal's relaxation began in space group C2/c with 18 atoms in the primitive cell, and ended within 0.03 Å of the higher symmetry of space group Ibam.", "Through its 4 S, Ge shares corners with 2 Ge (Ge–S–Ge 109°) and 2 Si. Through its 4 S, Si shares corners with 4 Ge.", "The formation energy is relative to diamond Ge, diamond Si and orthorhombic S₈.", "No moments survive from a start with parallel spins.", "The band gap is indirect, from the zone-boundary point k = (0, 1, 0) to a point near k = (0.31, 0, 0). The least direct gap lies at the zone-boundary point k = (0, 1, 0). Here k is in the reciprocal axes of the conventional cell."]}, "run_times": {"relaxation_and_ground_state": ["The learned potential PET-MAD, first guess at the structure, which DFT may not use (18 atoms): 18 s on 4 vCPUs (AMD EPYC).", "r²SCAN single point, 2 runs (18 atoms, 24 k-points, spin-polarised): 16 to 20 s each on 4 vCPUs (AMD EPYC).", "r²SCAN relaxation, 4 runs (18 atoms): from 10 s (24 k-points, 8 steps) to 11 s (90 k-points, 2 steps) on 16 vCPUs (AMD EPYC), summing to 42 s.", "r²SCAN single point with band energies (18 atoms, 24 k-points, bands at 66 k-points): 10 s on 16 vCPUs (AMD EPYC).", "r²SCAN single point with band energies (18 atoms, 24 k-points, bands at 16 k-points): 13 s on 4 vCPUs (AMD EPYC).", "Together these used 18 vCPU-minutes."]}}